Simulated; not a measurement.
{"formula": "TiSi", "space_group": "Pnma", "property": "dilute substitutional solute", "of": {"solute": "Sb"}, "method": {"name": "r²SCAN supercell, relaxed in a fixed cell and corrected for its strain", "program": "dft", "known_error": "In pure non-magnetic metals, plain r²SCAN missed 22 measured heats of solution by 0.13 eV on average and up to 0.5, 32 changes of volume by 0.6 Å³ and up to 3.8, with transition metals' the worst, and 18 bindings with a vacancy by 0.07 eV and up to 0.2, and all three heats at saturation were 0.3 to 0.7 eV too high; no compound was checked."}, "notes": ["One atom of Sb took the place of one of Si or Ti in a supercell of 64 atoms that repeats every 10.0 Å, and the atoms were relaxed in the fixed cell. Each of two unlike sites was calculated.", "No site between the atoms was calculated. Each relaxation kept its starting symmetry, so a lower form with less would have been missed. Zero-point motion and the entropy of vibrations are left out."], "values": {"replaces": "Si", "heat_of_solution_from_its_element_eV": 1.36, "chemical_potential_of_the_replaced_atom_for_that_heat_from_its_element_eV": -0.59, "heat_of_solution_at_saturation_eV": 1.51, "change_of_volume_Å3_per_solute_atom": 10.6}, "structure": {"cell": {"a": 6.508, "b": 3.631, "c": 4.99}, "sites": [["Ti", "4c", 0.1759, 0.25, 0.1284], ["Si", "4c", 0.044, 0.25, 0.6448]], "relaxed_in": "r²SCAN", "starting_structure": "a calculated one from the Materials Project"}, "ground_state": {"method": "r²SCAN", "program": "dft", "energy_above_hull_meV_per_atom": 0, "magnetic_order": "none"}, "notes_on_the_results": {"notes": ["Its heat of solution on Si is 1.36 eV, counted from rhombohedral Sb (space group R-3m). That is for the growth of the host that favours the solute most, with a chemical potential, counted from the element at 0 K, of −0.59 eV for Si, in equilibrium with solid Ti₅Si₄ from the Materials Project. It would be 3.81 eV on Ti, in the growth that favours each. At saturation the heat on Si is 1.51 eV, with chemical potentials, counted from the elements at 0 K, of −0.10 eV for Sb and −0.53 eV for Si, in equilibrium with solid TiSb₂ from the Materials Project and solid Ti₅Si₂Sb₂ from Alexandria. The higher that is, the less dissolves.", "Relaxing moves the nearest atoms: 2 Si by 0.11 Å outwards on average; 7 Ti by 0.01 to 0.17 Å outwards. By the cell's stress and the host's bulk modulus, each atom of Sb would swell the crystal by 10.6 Å³, or 72% of a mean atom's volume. For the fixed cell's strain, 0.04 eV has been taken off its energy there. For so large a misfit, larger cells changed the heats by up to 0.2 eV in our tests. No moment was put on the solute."]}, "run_times": {"this_property": ["Choice of a supercell: 2 s on 16 vCPUs (Intel Xeon).", "r²SCAN single point, 3 runs (8 atoms, 1,152 k-points): 18 to 19 s each on 4 vCPUs (AMD EPYC), summing to 55 s.", "r²SCAN single point, 4 runs (64 atoms): from 76 s (3×3×3 k-mesh, spin-polarised) to 2.4 min (144 k-points) on 16 vCPUs (AMD EPYC), summing to 7.3 min.", "r²SCAN relaxation in a fixed cell, 4 runs (64 atoms, 3×3×3 k-mesh): from 45 s (4 steps) to 70 s (5 steps) on 16 vCPUs (AMD EPYC), summing to 3.8 min.", "Together these used 3.0 vCPU-hours.", "Its runs, timed or not, include those on the perfect crystal, but not any shared ones behind its elements' energies and its competing phases."]}}